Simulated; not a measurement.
{"stack_from_the_bottom_up": "Rh(111) | 1 atomic plane of TiN(001) | Rh(111)", "subject": "The electrical resistance and the adhesion of a thin crystalline layer between two conductors, as at the floor of a via in a chip's wiring.", "series": ["Conductors on both sides of 1 atomic plane of TiN(001) (what changes is the conductor, and with it the match of the lattices)", "Films of TiN(001) between two crystals of Rh(111) (what changes is the film's thickness)"], "method": {"structure": "Plane-wave PAW r²SCAN in our DFT code, at 0 K, with a smooth cutoff centred on 510 eV and no spin–orbit coupling. The slab has 182 atoms and 100 Å², with vacuum beyond it and a dipole correction. Its crystals share one plane lattice, at which each bulk was relaxed along the normal. Each lead's outer planes keep that bulk's spacing, and the upper ones move as one block. The rest was relaxed with 10 k-points in the plane and 0.2 eV of Gaussian smearing, without spin.", "search": "The learned potentials PET-MAD-XS and PET-MAD proposed forms, in 360 relaxations and short anneals. Those varied each crystal's translation and twin, and the number of each lead's atoms at its face (by whole formula units), which come from or go to its bulk. 2 of 2 independent searches ended within 0.01 J/m² of PET-MAD's lowest. r²SCAN relaxed 6 forms, and the lowest that kept both leads' crystals whole is given. The faces, their terminations and orientation, and the repeat were chosen, and not searched. The interfaces were kept sharp, so mixing and reaction weren't tried.", "resistance": "Landauer transmission at zero bias between two semi-infinite perfect crystals, from plane-wave PAW DFT in our DFT code, in r²SCAN, PBEsol and LAK (the meta-GGA of Lebeda, Aschebrock and Kümmel), all on one structure. The junction's potential comes from a slab of 342 atoms, with about 15 Å or more of each crystal, k-points that span 38 Å or more, a Gaussian smearing of 0.1 eV and no search for lower electronic states. Each crystal's potential comes from a bulk run of its own. The plane waves fade out smoothly around 510 eV in r²SCAN, 480 eV in PBEsol and 570 eV in LAK. The conductance per area, G, is averaged over the electrons' energies at 300 K, with the atoms at rest, and is summed over 52 inequivalent k-points in r²SCAN, on a fixed mesh of 10×10. With G₁ and G₂ the perfect crystals' ballistic conductances, the specific resistance is 1/G − (1/G₁ + 1/G₂)/2, a formula that takes the arriving electrons' directions to be randomised. 1 fΩ m² is 10⁻¹⁵ Ω m².", "adhesion": "The work of adhesion parts two materials. A bare lead is left with a perfect, pure face, for which any atoms come from or go to its bulk, and a film stays on its other side. The stack has the same layers from both ends, so only its upper side was parted. Each half keeps the stack's plane lattice, and was shaken and relaxed by r²SCAN, with no search for reconstructions. The energies are single points with 18 k-points and 0.15 eV of smearing, extrapolated to none, each with a search for lower electronic states, which tries other magnetic orders in r²SCAN only. PBEsol and RPBE use r²SCAN's structures, scaled evenly to their own mean volume of the two leads."}, "checks_and_errors": {"resistance": "This method missed its lab check. On sharp joins of 27 pairs of elemental metals, the main method differed from the resistances measured in cold, mostly sputtered multilayers by a factor of 1.8 on average, with 16 too high, and several off by over threefold. A magnet counted by a quarter of the sum of its two spins' resistances. Without the 4 pairs that mix most in those samples the mean factor was 1.6. Where two pairs' measurements differ by over 75%, it ordered them rightly 83% of the time. Through a layer of h-BN it was many orders of magnitude under the one measurement, whose transferred sheet may not have been in clean contact. We found no usable measurement for a conducting liner, a residue or a compound's join. As a second code, SIESTA with TBtrans repeated 88 of our smaller junctions in PBEsol, on the same structures and by the same formula. Of those, 53 had a liner or residue, and 81 were drawn at random. It gave no result on 2 more. It hadn't finished 2 more. Our DFT code's whole resistance differed from SIESTA's by a median 1.9%, and by at most 17%.", "adhesion": "Works of adhesion missed our lab check, on 12 similar pairs, nearly all with Cu. Clean cells at 0 K differed from the measurements, most of which were made hot, by 99% of their size on average (10 too high).", "our_tests_of_these_stacks": "In 12 stacks, longer leads with refined k-points moved the resistance by under 4%, but by 9% through graphene. In eight, denser k-points moved the work by under 1%. Relaxing 4 Å more of each lead moved the work by up to 3%, and the resistance by up to 4% in six joins and by 5, 9 and 21% through three crystalline films. In 11 such stacks drawn at random, a search of twice the effort from another seed found a form over 0.01 J/m² lower once, by 0.08 J/m². The match matters more: Mo(001) | TiN(001) | Mo(001) had about three times the resistance and twice the adhesion with Mo[100] along TiN[110], atom for atom, as with their cube axes aligned, at 8:9 cells.", "limits": "The film has no vacancies or grain boundaries, and its atoms are at rest, so it lacks a real film's own resistivity, and its resistance needn't rise with its thickness. A real liner is often amorphous, off its formula or oxidised. A small repeat has no widely spaced misfit dislocations, and fixes the crystals' orientation and strain."}, "layers_in_r²SCAN": {"lower Rh": {"crystal": "fcc", "surface_cells": 16, "principal_strains_in_the_plane_percent": [0.3, -0.8], "strain_along_the_normal_percent": 0.1}, "TiN": {"crystal": "rock salt", "surface_cells": 11, "principal_strains_in_the_plane_percent": [1.6, -0.5], "height_from_its_lowest_atom_to_its_highest_A": 0.66, "mean_and_largest_distance_of_an_atom_from_its_crystal's_site_A": [0.11, 0.43], "least_angle_between_its_closest_rows_of_metal_atoms_and_those_of_the_crystal_below_deg": 4}, "upper Rh": {"crystal": "fcc", "surface_cells": 16, "principal_strains_in_the_plane_percent": [0.3, -0.8], "strain_along_the_normal_percent": 0.1, "least_angle_between_its_closest_rows_of_metal_atoms_and_those_of_the_crystal_below_deg": 4, "orientation": "the lower lead's, turned by 180° about the normal"}, "atoms_added_to_the_lower_and_the_upper_lead's_perfect_face": [0, 0]}, "resistance": {"by_method": {"r²SCAN": {"specific_resistance_fOhm_m2": 0.859, "conductance_per_fOhm_m2": 0.7642, "perfect_crystal's_ballistic_conductance_per_fOhm_m2": 2.22, "percent_of_channels_reflected": 65.7, "change_in_the_resistance_on_every_other_k_point_percent": 0.4}, "PBEsol": {"specific_resistance_fOhm_m2": 0.792, "conductance_per_fOhm_m2": 0.8038, "perfect_crystal's_ballistic_conductance_per_fOhm_m2": 2.21, "percent_of_channels_reflected": 63.7, "change_in_the_resistance_on_every_other_k_point_percent": -0.8}, "LAK": {"specific_resistance_fOhm_m2": 0.934, "conductance_per_fOhm_m2": 0.724, "perfect_crystal's_ballistic_conductance_per_fOhm_m2": 2.23, "percent_of_channels_reflected": 67.6, "change_in_the_resistance_on_every_other_k_point_percent": 0.7}}, "range_across_methods_as_percent_of_their_mean": 16.4, "what_it_adds_to_a_via_of_10_by_10_nm_in_r²SCAN_ohm": 8.59}, "adhesion": {"TiN | upper Rh": {"work_of_adhesion_J_m2": {"r²SCAN": 2.24, "PBEsol": 2.5, "RPBE": 1.59}, "work_functions_of_the_parted_faces_in_r²SCAN_eV": {"lower half": 3.68, "upper half": 5.14}}}, "with_copper_for_comparison": {"Cu(111) | 1 atomic plane of TiN(001) | Cu(111)": {"specific_resistance_fOhm_m2": {"r²SCAN": 0.858, "PBEsol": 0.84, "LAK": 0.889}, "least_work_of_adhesion_J_m2": {"r²SCAN": 1.67, "PBEsol": 1.84, "RPBE": 1.1}}}, "bonds_and_charges_in_r²SCAN": {"lower Rh | TiN": {"spacing_of_the_two_first_layers_A": 2.31, "their_ranges_of_heights_A": [0.31, 0.66], "pairs_of_the_two_materials": {"Rh-N": {"shortest_A": 2.21, "within_2.56_A": {"per_nm2": 9.0, "mean_A": 2.3}}, "Rh-Ti": {"shortest_A": 2.44, "within_3.44_A": {"per_nm2": 35.2, "mean_A": 2.85}}}, "atoms_at_the_interface": {"lower Rh": {"Rh": {"atoms": 16, "mean_bader_charge_e": -0.14, "mean_hirshfeld_moment_muB": -0.01}}, "TiN": {"Ti": {"atoms": 11, "mean_bader_charge_e": 1.79, "mean_hirshfeld_moment_muB": 0.0}, "N": {"atoms": 11, "mean_bader_charge_e": -1.46, "mean_hirshfeld_moment_muB": 0.0}}}}, "TiN | upper Rh": {"spacing_of_the_two_first_layers_A": 2.27, "their_ranges_of_heights_A": [0.66, 0.3], "pairs_of_the_two_materials": {"N-Rh": {"shortest_A": 2.2, "within_2.56_A": {"per_nm2": 10.0, "mean_A": 2.26}}, "Ti-Rh": {"shortest_A": 2.46, "within_3.44_A": {"per_nm2": 34.1, "mean_A": 2.85}}}, "atoms_at_the_interface": {"TiN": {"Ti": {"atoms": 11, "mean_bader_charge_e": 1.79, "mean_hirshfeld_moment_muB": 0.0}, "N": {"atoms": 11, "mean_bader_charge_e": -1.46, "mean_hirshfeld_moment_muB": 0.0}}, "upper Rh": {"Rh": {"atoms": 16, "mean_bader_charge_e": -0.1, "mean_hirshfeld_moment_muB": -0.01}}}}, "the leads' deeper relaxed planes": {"lower Rh": {"Rh": {"atoms": 32, "mean_bader_charge_e": 0.0, "mean_hirshfeld_moment_muB": -0.07}}, "upper Rh": {"Rh": {"atoms": 32, "mean_bader_charge_e": 0.0, "mean_hirshfeld_moment_muB": -0.07}}}, "net_bader_charge_e_per_nm2": {"lower Rh": -2.1, "TiN": 3.7, "upper Rh": -1.5}}, "notes": ["r²SCAN found moments of up to 0.4 μB in the stack, 0.5 μB in the lower half and 0.5 μB in the upper half, counting the slab's far faces. The other methods' single points lost them, so those moments may be an artefact of r²SCAN."], "structure": {"about": "The relaxed slab. Its first 32 atoms and its next 32 are perfect crystal, which the lower and the upper lead continue.", "cell_A": [[9.6146, 0.0, 0.0], [2.9341, 10.3556, 0.0], [0.0, 0.0, 36.0]], "atoms_A": [["Rh", 4.417, 4.334, 8.698], ["Rh", 7.004, 4.981, 8.698], ["Rh", 9.591, 5.628, 8.698], ["Rh", 2.563, 6.276, 8.698], ["Rh", 5.15, 6.923, 8.698], ["Rh", 7.737, 7.57, 8.698], ["Rh", 10.324, 8.217, 8.698], ["Rh", 3.297, 8.865, 8.698], ["Rh", 5.884, 9.512, 8.698], ["Rh", 8.471, 10.159, 8.698], ["Rh", 8.124, 0.451, 8.698], ["Rh", 1.096, 1.098, 8.698], ["Rh", 3.683, 1.745, 8.698], ["Rh", 6.27, 2.392, 8.698], ["Rh", 8.857, 3.04, 8.698], ["Rh", 1.83, 3.687, 8.698], ["Rh", 5.521, 5.418, 6.5], ["Rh", 8.108, 6.065, 6.5], ["Rh", 10.695, 6.712, 6.5], ["Rh", 3.667, 7.359, 6.5], ["Rh", 6.254, 8.006, 6.5], ["Rh", 8.841, 8.654, 6.5], ["Rh", 11.428, 9.301, 6.5], ["Rh", 4.401, 9.948, 6.5], ["Rh", 4.054, 0.24, 6.5], ["Rh", 6.641, 0.887, 6.5], ["Rh", 9.228, 1.534, 6.5], ["Rh", 2.2, 2.181, 6.5], ["Rh", 4.787, 2.829, 6.5], ["Rh", 7.374, 3.476, 6.5], ["Rh", 9.961, 4.123, 6.5], ["Rh", 2.934, 4.77, 6.5], ["Rh", 1.201, 1.236, 26.476], ["Rh", 8.228, 0.589, 26.476], ["Rh", 8.575, 10.297, 26.476], ["Rh", 5.988, 9.65, 26.476], ["Rh", 3.401, 9.003, 26.476], ["Rh", 10.429, 8.355, 26.476], ["Rh", 7.842, 7.708, 26.476], ["Rh", 5.255, 7.061, 26.476], ["Rh", 2.668, 6.414, 26.476], ["Rh", 9.695, 5.766, 26.476], ["Rh", 7.108, 5.119, 26.476], ["Rh", 4.521, 4.472, 26.476], ["Rh", 1.934, 3.825, 26.476], ["Rh", 8.962, 3.178, 26.476], ["Rh", 6.375, 2.53, 26.476], ["Rh", 3.788, 1.883, 26.476], ["Rh", 2.305, 2.319, 28.674], ["Rh", 9.332, 1.672, 28.674], ["Rh", 6.745, 1.025, 28.674], ["Rh", 4.158, 0.378, 28.674], ["Rh", 4.505, 10.086, 28.674], ["Rh", 11.533, 9.439, 28.674], ["Rh", 8.946, 8.792, 28.674], ["Rh", 6.359, 8.144, 28.674], ["Rh", 3.772, 7.497, 28.674], ["Rh", 10.799, 6.85, 28.674], ["Rh", 8.212, 6.203, 28.674], ["Rh", 5.625, 5.555, 28.674], ["Rh", 3.038, 4.908, 28.674], ["Rh", 10.066, 4.261, 28.674], ["Rh", 7.479, 3.614, 28.674], ["Rh", 4.892, 2.967, 28.674], ["Rh", 1.078, 1.062, 15.176], ["Rh", 3.667, 1.642, 15.362], ["Rh", 6.284, 2.339, 15.41], ["Rh", 8.899, 3.038, 15.439], ["Rh", 1.901, 3.66, 15.407], ["Rh", 4.47, 4.321, 15.333], ["Rh", 7.015, 4.996, 15.288], ["Rh", 9.576, 5.661, 15.269], ["Rh", 2.501, 6.306, 15.382], ["Rh", 5.114, 6.942, 15.398], ["Rh", 7.727, 7.581, 15.43], ["Rh", 10.319, 8.276, 15.315], ["Rh", 3.302, 8.906, 15.197], ["Rh", 5.883, 9.51, 15.135], ["Rh", 8.478, 10.156, 15.127], ["Rh", 8.128, 0.445, 15.153], ["Rh", 2.212, 2.166, 13.08], ["Rh", 4.8, 2.794, 13.124], ["Rh", 7.391, 3.442, 13.127], ["Rh", 9.983, 4.098, 13.125], ["Rh", 2.953, 4.753, 13.143], ["Rh", 5.523, 5.404, 13.109], ["Rh", 8.103, 6.05, 13.104], ["Rh", 10.686, 6.705, 13.09], ["Rh", 3.651, 7.339, 13.099], ["Rh", 6.249, 7.971, 13.084], ["Rh", 8.847, 8.622, 13.05], ["Rh", 11.445, 9.285, 13.009], ["Rh", 4.42, 9.934, 12.974], ["Rh", 4.065, 0.232, 12.988], ["Rh", 6.646, 0.888, 13.005], ["Rh", 9.231, 1.54, 13.026], ["Rh", 3.318, 3.258, 10.895], ["Rh", 5.903, 3.904, 10.892], ["Rh", 8.491, 4.546, 10.898], ["Rh", 1.466, 5.191, 10.905], ["Rh", 4.046, 5.834, 10.902], ["Rh", 6.63, 6.478, 10.891], ["Rh", 9.217, 7.123, 10.876], ["Rh", 11.804, 7.766, 10.867], ["Rh", 4.778, 8.411, 10.856], ["Rh", 7.366, 9.06, 10.859], ["Rh", 9.954, 9.715, 10.853], ["Rh", -0.005, 0.016, 10.843], ["Rh", 2.585, 0.672, 10.842], ["Rh", 5.171, 1.323, 10.851], ["Rh", 7.757, 1.969, 10.859], ["Rh", 10.346, 2.618, 10.872], ["Ti", 2.572, 8.155, 17.542], ["Ti", 5.424, 9.109, 17.609], ["Ti", 8.346, 10.065, 17.597], ["Ti", 8.361, 0.704, 17.564], ["Ti", 1.673, 1.655, 17.565], ["Ti", 4.53, 2.614, 17.625], ["Ti", 7.342, 3.558, 17.589], ["Ti", 10.203, 4.439, 17.574], ["Ti", 3.542, 5.377, 17.605], ["Ti", 6.511, 6.315, 17.571], ["Ti", 9.381, 7.214, 17.56], ["N", 4.623, 7.234, 17.563], ["N", 7.474, 8.166, 17.57], ["N", 10.318, 9.074, 17.632], ["N", 3.569, 10.029, 17.82], ["N", 3.518, 0.735, 17.381], ["N", 6.397, 1.694, 17.579], ["N", 9.244, 2.599, 17.601], ["N", 2.481, 3.531, 17.614], ["N", 5.38, 4.454, 17.7], ["N", 8.369, 5.386, 18.038], ["N", 11.332, 6.31, 17.453], ["Rh", 10.432, 8.42, 19.765], ["Rh", 7.816, 7.767, 19.789], ["Rh", 5.204, 7.099, 19.759], ["Rh", 2.625, 6.463, 19.847], ["Rh", 9.671, 5.799, 19.856], ["Rh", 7.166, 5.141, 19.866], ["Rh", 4.628, 4.45, 19.798], ["Rh", 2.014, 3.808, 19.773], ["Rh", 9.008, 3.113, 19.812], ["Rh", 6.39, 2.449, 19.828], ["Rh", 3.793, 1.836, 19.951], ["Rh", 1.221, 1.236, 20.031], ["Rh", 8.232, 0.597, 20.057], ["Rh", 8.582, 10.313, 20.038], ["Rh", 6.013, 9.684, 20.015], ["Rh", 3.422, 9.098, 19.823], ["Rh", 11.549, 9.406, 22.125], ["Rh", 8.951, 8.756, 22.1], ["Rh", 6.348, 8.116, 22.08], ["Rh", 3.757, 7.481, 22.049], ["Rh", 10.784, 6.831, 22.046], ["Rh", 8.213, 6.196, 22.095], ["Rh", 5.645, 5.545, 22.036], ["Rh", 3.063, 4.897, 22.034], ["Rh", 10.088, 4.24, 22.054], ["Rh", 7.492, 3.582, 22.067], ["Rh", 4.903, 2.945, 22.082], ["Rh", 2.309, 2.319, 22.127], ["Rh", 9.34, 1.675, 22.171], ["Rh", 6.755, 1.016, 22.187], ["Rh", 4.176, 0.367, 22.203], ["Rh", 4.522, 10.064, 22.173], ["Rh", 0.096, 0.144, 24.322], ["Rh", 10.057, 9.845, 24.317], ["Rh", 7.466, 9.194, 24.313], ["Rh", 4.874, 8.544, 24.299], ["Rh", 2.293, 7.905, 24.292], ["Rh", 9.321, 7.26, 24.288], ["Rh", 6.731, 6.616, 24.281], ["Rh", 4.147, 5.971, 24.28], ["Rh", 1.567, 5.331, 24.274], ["Rh", 8.592, 4.683, 24.282], ["Rh", 6.004, 4.041, 24.273], ["Rh", 3.421, 3.4, 24.285], ["Rh", 0.836, 2.752, 24.312], ["Rh", 7.861, 2.102, 24.327], ["Rh", 5.277, 1.454, 24.333], ["Rh", 2.686, 0.803, 24.334]]}, "run_times": ["r²SCAN relaxation of a bulk crystal, in our DFT code, 2 runs (1 to 2 atoms): 6 s each on 8 vCPUs (AMD EPYC).", "r²SCAN relaxation of the bulk crystals on their common plane lattice, in our DFT code (1 atoms): 128 s on 8 vCPUs (AMD EPYC).", "search for the stack's forms with the learned potentials PET-MAD-XS and PET-MAD, 2 runs (182 atoms): 1,039 to 1,217 s each on 16 vCPUs (AMD EPYC, Intel Xeon).", "r²SCAN relaxation of the stack, in our DFT code, 6 runs (180 to 182 atoms): 37 to 67 s each on one H200.", "r²SCAN single point of a strained bulk crystal, in our DFT code (1 atoms): 73 s on 8 vCPUs (AMD EPYC).", "r²SCAN single point, in our DFT code, 4 runs (80 to 182 atoms): 89 to 281 s each on one H200.", "r²SCAN relaxation of one of the parted halves, in our DFT code, 3 runs (80 to 102 atoms): 12 to 26 s each on one H200.", "PBEsol relaxation of a bulk crystal, in our DFT code (1 atoms): 5 s on 8 vCPUs (AMD EPYC).", "PBEsol single point, in our DFT code, 3 runs (80 to 182 atoms): 22 to 51 s each on one H200.", "RPBE relaxation of a bulk crystal, in our DFT code (1 atoms): 5 s on 8 vCPUs (AMD EPYC).", "RPBE single point, in our DFT code, 3 runs (80 to 182 atoms): 22 to 55 s each on one H200.", "r²SCAN transmission in our DFT code (342 atoms): 255 s on one H200.", "PBEsol transmission in our DFT code (342 atoms): 234 s on one H200.", "LAK transmission in our DFT code (342 atoms): 295 s on one H200."]}